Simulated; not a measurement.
{"property": "formation energy and charge levels of a defect in a 2D semiconductor or insulator", "host": "monolayer PtS₂ (1T)", "formula": "PtS2", "defect": "the atoms of N₂ on a site of S", "symbol": "N₂_S", "series": ["Groups on a site of S, in monolayer PtS₂, with what is put in changing", "Monolayers with N₂ on the site of an anion, with the host changing"], "method": "Plane-wave PAW DFT in our DFT code, on a free-standing monolayer that repeats only in its plane, with no symmetry and no vibrations. r²SCAN+rVV10 made 84 rough relaxations in a cell of 36 sites at one k-point, from different sites, remade bonds, random moves and net spins, and from the lowest neutral shapes among 120 relaxations in a learned potential. The search had no starts from the learned potential PET-MAD. In 3,051 other cases its starts gave a neutral form over 0.1 eV (4% of a typical gap) below the other first starts' in 1.0%, and such a form of another defect in 2.4%. That test covered only neutral states. r²SCAN+rVV10 relaxed the lowest few at each charge in the main cell of 75 sites at Γ, and HSE06, which has no dispersion here, relaxed the lowest few of those, and each charge's shape at the next. r²SCAN+rVV10 also tried HSE06's lowest. rev-vdW-DF2 relaxed only r²SCAN+rVV10's lowest, or failing that HSE06's. Each of these three functionals has its own lattice, which is held. Forces were brought under 0.025 eV/Å. The charges from −2 to +2 were tried. The screened hybrid is a single point on HSE06's structure. It is r²SCAN with a share of exact exchange that follows the sheet's calculated screening, from 7% at short range to 100% at long range. Spin–orbit coupling is only in the values that name it, which are single points with any moment along the normal. Each listed charge's lowest state in the main cell was tested by our DFT code's search for lower electronic states. A charged cell is corrected to a lone defect by our own form of the dielectric-slab correction (after Komsa and others, Phys. Rev. X 4, 031044), with r²SCAN+rVV10's static polarisabilities and the far atoms' potentials.", "lab_check_and_known_error": "This kind missed its lab check for levels, sites and ionisation energies, and passed it for the type of doping. The levels were measured by tunnelling in Mo and W dichalcogenides on substrates, while these sheets are free, and are themselves uncertain by 0.1 to 0.35 eV. With spin–orbit shifts added, HSE06's one-electron levels missed 21 measured depths by 0.30 eV on average (14% of the gap, against a mark of 10%), mostly by being shallower, and ordered 87% of clearly different pairs rightly. Its charge transition levels missed 12 by 0.29 eV (15%), the screened hybrid's by 0.27 (14%), and both ordered only 55% rightly. HSE06 had the measured type of doping in 24 of 26 cases, and the site, shape or spin in 10 of 14, some of them measured on thicker crystals, and two hosts' ionisation energies missed by 3% on average. Before doubtful measurements were set aside those were 25 of 29, 10 of 15 and, for three hosts, 6%. No formation energy was checked against a measurement. In r²SCAN+rVV10, and mostly in Mo and W dichalcogenides, a cell about twice as large moved formation energies and levels by 0.02 eV on average (under 1% of the mean energy or gap), though a shallow carrier's can move by 0.2. In that functional VASP repeated 49 formation energies to 0.02 eV on average (0.7% of their mean size), and 99 levels to under 0.01 eV (0.3% of the gap). In 59 cases from across this kind, a search with three times the starts found an HSE06 state that was over 0.1 eV lower (4% of a typical gap) at 10 of 195 charges, by up to 0.85 eV, though at none in a Mo or W dichalcogenide.", "definitions": "A defect counts as named while its guests stay near their sites and no other atom leaves its own by most of a bond. Other defects of the same atoms, such as swaps, weren't searched in full. Charge transition levels are thermodynamic, between the lowest shapes and spins found at each charge, and include the weakly screened energy of charging a sheet in vacuum. Of the band gaps, only the screened hybrid's and G₀W₀'s have that energy too, so a level just beyond another method's edge (a negative depth) can be inside a free sheet's gap. The screened hybrid's depths can be a few tenths of an eV too large, as its gap is mostly wider than G₀W₀'s and lacks spin–orbit coupling. A substrate or a dielectric would narrow the gap, and make donors and acceptors shallower. A carrier spreads over the cell if its mean weight on the outer half of the atoms is over 60% of that on all. A charge that is only such a carrier isn't counted, and a method that doesn't hold a charge has no value for its levels. A defect that is positive at mid-gap acts as a donor, and one that is negative as an acceptor, while a neutral one may still be a deep trap. There two charges are given where a level lies within 0.1 eV, and a neutral defect's spread carrier counts as given up. The screening length is 2π times the in-plane polarisability. One-electron levels are Kohn–Sham eigenvalues above that method's valence band, aligned by the far atoms with no charge correction. They're among the ten bands on either side of the last filled one, less those that spread over the cell. Without spin or spin–orbit coupling each holds two electrons. HSE06's solid reservoirs have r²SCAN+rVV10's cells, which are scaled to its own minimum unless they hold layers, chains or molecules. In a limit that is rich in one of the host's elements, the monolayer sets the other's, and no further compound is considered. A method in which the monolayer is unstable against its elements has no such limits. Heights count from the bent sheet, and nearest atoms are in Å from the defect's middle, with z along the normal. Moments are Hirshfeld's. A small v is a vacancy.", "notes": ["HSE06 suits metals poorly, so its formation energies that rest on metallic Pt are less sure, though the levels don't rest on that. In HSE06, r²SCAN+rVV10 and rev-vdW-DF2 that metal has a cohesion of about 4.9, 6.1 and 5.9 eV an atom.", "In HSE06 and r²SCAN+rVV10 neutral N₂_S is metastable, since the same atoms are lower as another defect, which is described at the end. No barrier between them was calculated, and no other neutral value is of that form.", "N₂_S(0) is counted, in r²SCAN+rVV10 and the runs that start from it, with a net spin of 0 μB and another shape. There: One N lies 0.12 Å outwards and 0.59 Å sideways from a site of S, with 1 N at 1.18 Å and 1 Pt at 2.08 Å. From it, that site's other neighbours are 2 Pt at 2.52 and 2.93 Å. One N lies 0.12 Å outwards and 0.59 Å sideways from a site of S, with 1 N at 1.18 Å and 1 Pt at 2.08 Å.", "N₂_S(0) has another spin within 0.05 eV in HSE06, so its spin is undecided.", "At the charge +2 the atoms ended in HSE06 as another defect than when neutral, or didn't settle, so the levels and the stable charges leave it out.", "In HSE06 the level to the charge -2 lies well inside the conduction band, and isn't listed."], "host_values": {"lattice_constants_Å": {"HSE06": [3.525], "r²SCAN+rVV10": [3.524], "rev-vdW-DF2": [3.551]}, "bonds_in_HSE06_Å": {"Pt–S": [2.38]}, "band_gap_eV": {"HSE06": 2.69, "screened hybrid": 3.16, "r²SCAN+rVV10": 2.06, "rev-vdW-DF2": 1.76, "r²SCAN+rVV10 with spin–orbit coupling": 2.02, "G₀W₀ from r²SCAN, on HSE06's structure": 3.03}, "valence_band_from_the_vacuum_eV": {"HSE06": -7.02, "screened hybrid": -7.26, "r²SCAN+rVV10": -6.68, "rev-vdW-DF2": -6.56, "r²SCAN+rVV10 with spin–orbit coupling": -6.6}, "static_screening_length_in_r²SCAN+rVV10_Å": 37.1, "carriers_trapped_by_the_perfect_sheet": {"about": "In the same cells and methods, the sheet with no defect was searched for a pair of holes or of electrons that traps itself, from joined atoms and broken bonds, and in HSE06 for a single carrier, from a few distortions. A positive depth means that they are lower trapped than in the band, and a negative one that the state is metastable. No barrier to trapping was calculated, and none of this was checked against a measurement.", "states": [{"carriers": "an electron", "structure_in_HSE06": "No bond is made or broken. The largest moment is 0.37 μB, on Pt.", "transition": "(0/-1)", "below_the_conduction_band_eV": {"HSE06": -0.29, "screened hybrid": 0.0}}, {"carriers": "a hole", "structure_in_HSE06": "No bond is made or broken. The largest moment is 0.27 μB, on S.", "transition": "(+1/0)", "above_the_valence_band_eV": {"HSE06": -0.38}}]}, "formation_energy_eV_per_formula_unit": {"HSE06": -1.43, "r²SCAN+rVV10": -1.1, "rev-vdW-DF2": -0.99}}, "formation_energy_when_neutral_eV": {"caution": "Some of these results are doubtful; see the notes after them.", "from N₂ gas and α-S": {"HSE06": 3.37, "r²SCAN+rVV10": 2.94, "rev-vdW-DF2": 2.82}, "on the two limits": "They are lower bounds, since a guest's own compounds with the host's elements may form first, which can raise them by several eV.", "Pt-rich, with N from N₂ gas": {"HSE06": 2.65, "r²SCAN+rVV10": 2.39, "rev-vdW-DF2": 2.32}, "S-rich, with N from N₂ gas": {"HSE06": 3.37, "r²SCAN+rVV10": 2.94, "rev-vdW-DF2": 2.82}, "notes_on_the_results": {"caution": ["The defect overlaps its images, so this value depends on the cell's size. In r²SCAN+rVV10 it moves by +0.13 eV from Γ to the zone's boundary. At the charge 0, r²SCAN+rVV10 has another shape or spin than HSE06, and rev-vdW-DF2 starts from that. At the charge 0 the same atoms were 1.4 eV lower as another defect, in HSE06, which isn't counted."]}}, "charge_with_the_Fermi_level_at_mid_gap": {"HSE06": "0", "screened hybrid": "0", "r²SCAN+rVV10": "0", "rev-vdW-DF2": "0"}, "charges_stable_within_the_gap": {"HSE06": [1, 0, -1], "screened hybrid": [1, 0, -1]}, "charge_transition_levels": [{"transition": "(+1/0)", "caution": "Some of these results are doubtful; see the notes after them.", "from_the_vacuum_eV": {"HSE06": -6.21, "screened hybrid": -6.22, "r²SCAN+rVV10": -6.16, "rev-vdW-DF2": -6.2, "r²SCAN+rVV10 with spin–orbit coupling": -6.16}, "above_the_valence_band_eV": {"HSE06": 0.8, "screened hybrid": 1.05, "r²SCAN+rVV10": 0.52, "rev-vdW-DF2": 0.36, "r²SCAN+rVV10 with spin–orbit coupling": 0.44}, "below_the_conduction_band_eV": {"HSE06": 1.89, "screened hybrid": 2.11, "r²SCAN+rVV10": 1.54, "rev-vdW-DF2": 1.4, "r²SCAN+rVV10 with spin–orbit coupling": 1.58}, "notes_on_the_results": {"caution": ["At the charge 0, r²SCAN+rVV10 has another shape or spin than HSE06, and rev-vdW-DF2 starts from that. At the charge +1 the same atoms were 1.1 eV lower as another defect, in HSE06, which isn't counted. At the charge 0 the same atoms were 1.4 eV lower as another defect, in HSE06, which isn't counted."]}}, {"transition": "(0/-1)", "caution": "Some of these results are doubtful; see the notes after them.", "from_the_vacuum_eV": {"HSE06": -5.06, "screened hybrid": -5.15, "r²SCAN+rVV10": -5.16, "rev-vdW-DF2": -5.17, "r²SCAN+rVV10 with spin–orbit coupling": -5.14}, "above_the_valence_band_eV": {"HSE06": 1.95, "screened hybrid": 2.11, "r²SCAN+rVV10": 1.52, "rev-vdW-DF2": 1.39, "r²SCAN+rVV10 with spin–orbit coupling": 1.46}, "below_the_conduction_band_eV": {"HSE06": 0.73, "screened hybrid": 1.05, "r²SCAN+rVV10": 0.55, "rev-vdW-DF2": 0.37, "r²SCAN+rVV10 with spin–orbit coupling": 0.56}, "notes_on_the_results": {"caution": ["At the charge 0, r²SCAN+rVV10 has another shape or spin than HSE06, and rev-vdW-DF2 starts from that. At the charge 0 the same atoms were 1.4 eV lower as another defect, in HSE06, which isn't counted. At the charge -1 the same atoms were 0.8 eV lower as another defect, in r²SCAN+rVV10's rough search, which isn't counted."]}}], "agreement_of_the_methods": "HSE06, r²SCAN+rVV10 and rev-vdW-DF2 agree on the sign of the formation energy from the elements, and span 0.55 eV, or 16% of the largest. HSE06, screened hybrid, r²SCAN+rVV10 and rev-vdW-DF2 agree on its charge at mid-gap. From the vacuum, the 4 functionals' (+1/0) levels span 0.06 eV, or 2% of HSE06's gap. From the vacuum, the 4 functionals' (0/-1) levels span 0.11 eV, or 4% of HSE06's gap.", "states": [{"charge": 1, "method": "HSE06", "net_spin_μB": 1, "structure": "One N lies 0.41 Å outwards and 0.61 Å sideways from a site of S, with 1 N at 1.13 Å and 1 Pt at 2.14 Å. From it, that site's other neighbours are 2 Pt at 2.92 and 2.95 Å. One N lies 0.41 Å outwards and 0.61 Å sideways from a site of S, with 1 N at 1.13 Å and 1 Pt at 2.14 Å.", "largest_moments_μB": ["N 0.21", "N 0.21", "S 0.15", "S 0.15", "Pt 0.08", "Pt 0.08"], "Bader_charges_e": ["N -0.14", "N -0.14"], "one_electron_levels_in_the_gap_eV": {"HSE06": ["0.45: up, filled, 41% on S, 39% on N, 20% on Pt", "1.67: up, empty, 52% on S, 43% on Pt, 5% on N", "2.60: up, empty, 51% on S, 43% on Pt, 7% on N", "1.68: down, empty, 52% on S, 43% on Pt, 5% on N", "1.73: down, empty, 42% on S, 31% on N, 27% on Pt"], "r²SCAN+rVV10 with spin–orbit coupling": ["0.27: filled", "0.90: empty", "1.04 (×2): empty", "1.91: empty"]}, "charge_correction_eV": 0.8, "nearest_atoms": ["N -0.57 0.00 1.75", "N 0.57 0.00 1.75", "Pt -1.83 0.81 0.22", "Pt 1.82 0.81 0.22", "Pt 0.00 -2.32 0.06", "S 0.00 1.76 -0.97", "S -1.75 -1.20 -1.07", "S 1.75 -1.20 -1.07", "S 3.64 -0.23 1.33", "S -3.64 -0.23 1.33", "S -1.82 2.89 1.37", "S 1.82 2.89 1.37", "S 1.77 -3.29 1.29", "S -1.77 -3.29 1.29"]}, {"charge": 0, "method": "HSE06", "net_spin_μB": 2, "structure": "One N lies 0.48 Å outwards and 0.65 Å sideways from a site of S, with 1 N at 1.13 Å and 1 Pt at 2.14 Å. From it, that site's other neighbours are 2 Pt at 2.95 and 3.08 Å. One N lies 0.48 Å outwards and 0.65 Å sideways from a site of S, with 1 N at 1.13 Å and 1 Pt at 2.14 Å. The sheet bends by 0.2 Å across the cell.", "largest_moments_μB": ["Pt 0.42", "S 0.38", "N 0.22", "N 0.22", "S 0.15", "S 0.15", "Pt 0.10"], "Bader_charges_e": ["N -0.13", "N -0.13"], "one_electron_levels_in_the_gap_eV": {"HSE06": ["0.01: up, filled, 77% on S, 23% on Pt", "0.04: up, filled, 73% on S, 26% on Pt", "0.59: up, filled, 40% on S, 38% on N, 21% on Pt", "0.72: up, filled, 60% on S, 38% on Pt", "2.63: up, empty, 50% on S, 43% on Pt, 7% on N", "0.04: down, filled, 77% on S, 23% on Pt", "0.07: down, filled, 72% on S, 28% on Pt", "1.85: down, empty, 42% on S, 30% on N, 28% on Pt", "2.39: down, empty, 52% on S, 44% on Pt"], "r²SCAN+rVV10 with spin–orbit coupling": ["0.73 (×2): filled", "1.48 (×2): empty"]}, "nearest_atoms": ["N -0.57 0.00 1.83", "N 0.57 0.00 1.83", "Pt -1.82 0.73 0.26", "Pt 1.83 0.73 0.26", "Pt 0.00 -2.41 0.01", "S 0.00 1.67 -0.93", "S 1.75 -1.26 -1.05", "S -1.75 -1.26 -1.05", "S -1.82 2.82 1.41", "S 1.82 2.82 1.41", "S 3.64 -0.34 1.34", "S -3.64 -0.34 1.34", "S 1.74 -3.42 1.22", "S -1.74 -3.42 1.22"], "next_states_found": [{"higher_by_eV": {"HSE06": 0.0}, "net_spin_μB": 0, "structure": "One N lies 0.48 Å outwards and 0.65 Å sideways from a site of S, with 1 N at 1.13 Å and 1 Pt at 2.14 Å. From it, that site's other neighbours are 2 Pt at 2.95 and 3.08 Å. One N lies 0.48 Å outwards and 0.65 Å sideways from a site of S, with 1 N at 1.13 Å and 1 Pt at 2.14 Å. The sheet bends by 0.2 Å across the cell. Its moments are opposed (a broken-symmetry state), so this isn't a true gap between multiplets."}, {"higher_by_eV": {"HSE06": 0.16}, "net_spin_μB": 0, "structure": "One N lies 0.11 Å outwards and 0.59 Å sideways from a site of S, with 1 N at 1.18 Å and 1 Pt at 2.07 Å. From it, that site's other neighbours are 2 Pt at 2.50 and 2.92 Å. One N lies 0.11 Å outwards and 0.59 Å sideways from a site of S, with 1 N at 1.18 Å and 1 Pt at 2.07 Å."}]}, {"charge": -1, "method": "HSE06", "net_spin_μB": 1, "structure": "One N lies 0.41 Å outwards and 0.65 Å sideways from a site of S, with 1 N at 1.16 Å and 1 Pt at 2.08 Å. From it, that site's other neighbours are 2 Pt at 2.91 and 3.02 Å. One N lies 0.41 Å outwards and 0.65 Å sideways from a site of S, with 1 N at 1.16 Å and 1 Pt at 2.08 Å.", "largest_moments_μB": ["Pt 0.44", "S 0.36"], "Bader_charges_e": ["N -0.20", "N -0.20"], "one_electron_levels_in_the_gap_eV": {"HSE06": ["0.06: up, filled, 75% on S, 25% on Pt", "0.10: up, filled, 73% on S, 27% on Pt", "0.81: up, filled, 58% on S, 39% on Pt", "1.24: up, filled, 43% on S, 32% on N, 24% on Pt", "0.08: down, filled, 74% on S, 26% on Pt", "0.12: down, filled, 72% on S, 28% on Pt", "1.25: down, filled, 43% on S, 32% on N, 24% on Pt", "2.50: down, empty, 52% on S, 45% on Pt"], "r²SCAN+rVV10 with spin–orbit coupling": ["0.07 (×2): filled", "0.19 (×2): filled", "0.85: filled", "1.01 (×2): filled", "1.80: empty"]}, "charge_correction_eV": 0.81, "nearest_atoms": ["N -0.58 0.00 1.74", "N 0.58 0.00 1.73", "Pt -1.79 0.74 0.21", "Pt 1.79 0.74 0.21", "Pt 0.00 -2.41 0.00", "S 0.00 1.69 -0.98", "S -1.73 -1.26 -1.07", "S 1.73 -1.26 -1.07", "S 3.61 -0.31 1.30", "S -3.62 -0.31 1.30", "S -1.81 2.83 1.34", "S 1.81 2.83 1.34", "S 1.75 -3.40 1.22", "S -1.75 -3.40 1.22"]}], "lowest_neutral_shapes_of_the_search": [{"method": "r²SCAN+rVV10, roughly, in the small cell", "above_the_lowest_eV": 0.0, "net_spin_μB": 2, "structure": "One N lies 0.46 Å outwards and 0.66 Å sideways from a site of S, with 1 N at 1.14 Å and 1 Pt at 2.14 Å. From it, that site's other neighbours are 2 Pt at 2.96 and 3.06 Å. One N lies 0.46 Å outwards and 0.64 Å sideways from a site of S, with 1 N at 1.14 Å and 1 Pt at 2.15 Å."}, {"method": "r²SCAN+rVV10, roughly, in the small cell", "above_the_lowest_eV": 0.0, "net_spin_μB": 0, "structure": "One N lies 0.15 Å outwards and 0.60 Å sideways from a site of S, with 1 N at 1.18 Å and 1 Pt at 2.07 Å. From it, that site's other neighbours are 2 Pt at 2.57 and 2.93 Å. One N lies 0.13 Å outwards and 0.58 Å sideways from a site of S, with 1 N at 1.18 Å and 1 Pt at 2.07 Å."}, {"method": "r²SCAN+rVV10, roughly, in the small cell", "above_the_lowest_eV": 0.19, "net_spin_μB": 2, "structure": "One N lies 0.47 Å sideways from a site of S, with 1 N at 1.17 Å and 2 Pt at 2.24 Å. From it, that site's other neighbours are 1 Pt at 2.84 Å. One N lies 0.37 Å outwards and 0.64 Å sideways from a site of S, with 1 N at 1.17 Å and 1 Pt at 2.12 Å."}, {"method": "r²SCAN+rVV10, roughly, in the small cell", "above_the_lowest_eV": 0.22, "net_spin_μB": 0, "structure": "One N lies 0.09 Å inwards and 0.27 Å sideways from a site of S, with 1 N at 1.15 Å and 2 Pt at 2.23 Å. From it, that site's other neighbours are 1 Pt at 2.62 Å. One N lies 0.83 Å outwards and 0.42 Å sideways from a site of S, with 1 N at 1.15 Å."}], "the_same_neutral_atoms_as_another_defect": {"lower_by_eV": {"HSE06": 1.37, "r²SCAN+rVV10": 1.07}, "method": "HSE06", "net_spin_μB": 0, "structure": "One N lies 3.04 Å beyond the sheet's outer plane of atoms, leaning from its nearest atom, with 1 N at 1.09 Å. One N lies 3.96 Å beyond the sheet's outer plane of atoms, leaning from its nearest atom, with 1 N at 1.09 Å. A site of S is empty, and around it Pt–Pt is 3.40 Å, against 3.53 Å in the perfect sheet. No covalent bond's length joins the N₂ to the sheet."}, "run_times": ["r²SCAN+rVV10 single point in our DFT code (36 atoms): 13 s on 4 vCPUs (AMD EPYC).", "r²SCAN+rVV10 rough relaxations of the search, up to eight in turn, in our DFT code, 15 runs (37 atoms): 39 to 2,255 s each on 4 vCPUs (AMD EPYC 9755).", "relaxations with a learned potential, and not DFT (37 atoms): 4 s on one shared H100.", "r²SCAN+rVV10 single point in our DFT code, 7 runs (75 to 76 atoms): 23 to 136 s each on 16 vCPUs (AMD EPYC, AMD EPYC 9755).", "r²SCAN+rVV10 relaxation in our DFT code, 12 runs (76 atoms): 86 to 579 s each on 16 vCPUs (AMD EPYC 9755).", "HSE06 single point in our DFT code (75 atoms): 15 s on one H200.", "HSE06 relaxation in our DFT code, 16 runs (76 atoms): 12 to 32 s each on one H100.", "r²SCAN+rVV10 search for a lower electronic state in our DFT code, 7 runs (76 atoms): 209 to 466 s each on 16 vCPUs (AMD EPYC 9755).", "HSE06 search for a lower electronic state in our DFT code, 6 runs (76 atoms): 25 to 36 s each on one H100.", "screened hybrid single point in our DFT code (75 atoms): 20 s on one H200.", "screened hybrid single point with a search for a lower electronic state in our DFT code, 5 runs (76 atoms): 29 to 61 s each on one H100.", "rev-vdW-DF2 single point in our DFT code (75 atoms): 38 s on 16 vCPUs (AMD EPYC).", "rev-vdW-DF2 relaxation with a search for a lower electronic state in our DFT code, 5 runs (76 atoms): 103 to 254 s each on 16 vCPUs (AMD EPYC 9755).", "r²SCAN+rVV10 spin–orbit single point in our DFT code (75 atoms): 12 s on one H200.", "r²SCAN+rVV10 spin–orbit single point with a search for a lower electronic state in our DFT code, 5 runs (76 atoms): 14 to 23 s each on one H100."]}